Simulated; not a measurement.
{"material": "amorphous SiO₂/largely crystalline HfO₂ with an oxide layer of 75% Nb and 25% Be", "family": "dipole layers between amorphous silica and largely crystalline hafnia", "design": {"dopant": "Nb", "codopant": "Be", "share": 25}, "added_cations_1e14_per_cm2": {"Be": 1.81, "Nb": 5.44}, "method": "Learned potentials made this structure. NEP89 quenched the two films, and PET-MAD relaxed them, and then, with every mass set to 25 u, melted the middle of the stack at 5000 K, held it at 3200 K for 4.5 ps, cooled it to 1400 K in 9 ps and then to 100 K, and relaxed it. r²SCAN at 500 eV (PAW, Γ point, dipole correction) then relaxed it for up to 12 steps, towards 0.12 eV/Å. Atoms tagged 0 stayed where the potentials put them, and those tagged 2 moved as one body. The undoped stacks' and crystalline oxides' values were calculated beforehand in the DFT code, with the same PAW files. A threshold shift is the vacuum step of a blank, which is the same stack with a layer of HfO₂, less this stack's.", "check_against_measurements": "This method missed its check: for six elements, differences between mean shifts were 0.32 V off, where 0.25 was allowed and predicting no change gives 0.44. That supports a large change's direction, and not its size. The other quantities are unchecked. No measured shift was compared for Be. No measured shift was compared for Nb.", "limits": "There is no silicon channel, gate metal or fixed charge, and the layer was put at the interface by hand. The potentials have no explicit long-range electrostatics. PET-MAD's energies favour large dipoles more than r²SCAN's do, so it probably exaggerates differences between layers. The slab's free faces can set its gap. The melt's height is fixed by an assumed volume for each oxide, which the added thickness mostly repeats.", "note": "This is one small glass. Its step scatters from glass to glass by 0.6 to 1.2 V, depending on the layer, so only the mean of many is a prediction. A state's shares are as the DFT code divides it among the atoms, and another division would give other shares.", "zero_of_the_shifts": "The blank only adds HfO₂ to HfO₂, which should shift nothing, yet its vacuum step lies 0.26 ± 0.05 V from that of the stack with no layer, for an unknown cause. So the zero of these shifts is unsure by about that much, and those from the blank were mostly more negative than the measured ones. This layer's mean shift is negative from the blank and positive from the stack with no layer, so the calculation doesn't show which way it moves a threshold.", "threshold_shift_of_all_cells_V": {"mean": -0.161, "standard_error": 0.064, "cells": 128, "mean_from_the_stack_with_no_layer": 0.104}, "r2SCAN": {"vacuum_step_hafnia_less_silica_eV": -1.665, "slab_gap_eV": 3.017, "highest_filled_state_shares": {"O": 0.93, "Si": 0.07, "Hf": 0.0, "Be": 0.0, "Nb": 0.0}, "lowest_empty_state_shares": {"O": 0.3, "Si": 0.0, "Hf": 0.05, "Be": 0.01, "Nb": 0.64}, "threshold_shift_V": -0.263, "largest_force_left_eV_per_angstrom": 0.736, "dopants": {"Be": {"effective_coordination_number": 2.9, "oxygen_bond_angstrom": 1.562, "share_of_its_oxygens_on_Si": 0.17, "share_of_its_oxygens_on_Hf": 0.67}, "Nb": {"effective_coordination_number": 5.06, "oxygen_bond_angstrom": 1.939, "share_of_its_oxygens_on_Si": 0.32, "share_of_its_oxygens_on_Hf": 0.54}}, "Si_O_Si_bridges": 42, "oxygens_on_one_Si": 11, "O_O_bonds": 0}, "structure_from_the_learned_potentials": {"cell_angstrom": [10.5, 10.5, 29.0], "elements": "O O O O Si O O Si Si Si O O Si O O O O Si Si O O O O O Si Si O Si O O O O O Si Si Si O Si Si Si Si O O O O O O Si O O O O O O O O O O Si Si Si O O Si O O Si O O O Si O O O O O Hf O O Hf O O O O Hf O O O O O O O Hf O Hf O Hf O O Hf O O Hf Hf Hf Hf O Hf Hf O O Hf O O Hf O O O O O O Hf Hf O Hf O O O O O Hf Hf Hf O O Hf O Hf O O Hf O O O Be Nb O O O O Nb O Be O O Nb O O Nb O O O O O O Nb Nb O O", "tags": "1011010000011000100100010110010101111111100011011001010111101110100100012111122221221221111122111222111211122112121221212111211212122222122112221111111111111111111111111", "positions_angstrom": [[3.01, 6.949, 9.791], [8.428, 9.501, 7.272], [1.528, 2.54, 9.136], [0.853, 4.68, 13.01], [6.46, 1.243, 5.795], [7.753, 6.281, 11.261], [7.334, 5.438, 5.512], [0.918, 10.482, 6.309], [5.293, 10.36, 8.04], [8.407, 6.592, 5.97], [3.147, 2.494, 5.878], [9.395, 4.189, 11.283], [7.067, 7.716, 10.901], [2.041, 4.934, 5.848], [6.105, 4.55, 7.762], [6.341, 0.931, 7.388], [5.088, 0.046, 9.625], [0.314, 2.493, 8.122], [7.405, 8.448, 7.967], [1.548, 0.074, 10.044], [0.814, 1.424, 7.032], [8.409, 8.034, 5.14], [5.873, 8.886, 7.578], [4.796, 5.104, 10.056], [0.693, 5.272, 6.716], [4.934, 1.474, 10.41], [5.609, 1.613, 11.85], [3.574, 0.929, 5.923], [9.287, 2.164, 8.515], [5.233, 2.669, 9.368], [3.861, 0.274, 7.399], [8.196, 7.561, 15.323], [2.281, 0.068, 5.411], [0.659, 9.517, 9.156], [4.309, 6.801, 13.766], [0.511, 4.171, 11.532], [8.8, 5.289, 13.587], [1.458, 6.564, 9.497], [8.692, 0.932, 9.369], [8.205, 4.954, 12.087], [2.082, 7.843, 15.312], [7.872, 6.982, 7.463], [10.147, 10.115, 5.361], [5.003, 0.852, 5.125], [9.085, 10.022, 14.056], [0.683, 8.006, 9.744], [0.218, 3.897, 7.381], [6.51, 2.52, 12.787], [3.377, 1.659, 10.854], [9.927, 5.966, 5.945], [1.153, 6.205, 7.944], [5.503, 7.574, 10.512], [7.592, 0.254, 5.135], [4.022, 6.388, 12.231], [3.555, 4.084, 7.889], [7.424, 1.054, 10.177], [5.879, 7.034, 14.167], [6.921, 3.967, 12.186], [1.853, 1.647, 10.442], [6.264, 4.364, 6.13], [4.303, 6.515, 10.66], [9.702, 10.213, 9.423], [1.085, 5.274, 10.432], [4.898, 4.13, 8.802], [2.905, 7.341, 16.663], [6.743, 2.852, 5.68], [3.355, 4.049, 6.263], [7.824, 1.714, 13.247], [0.94, 9.397, 7.513], [4.732, 4.597, 5.575], [8.635, 9.6, 5.662], [7.665, 8.414, 9.561], [4.46, 9.604, 22.059], [0.538, 0.729, 19.787], [9.948, 2.814, 14.507], [5.79, 4.399, 20.054], [9.618, 4.255, 18.347], [7.229, 0.858, 23.819], [1.931, 9.603, 21.853], [0.689, 2.605, 23.442], [7.229, 7.861, 23.831], [5.761, 7.964, 19.814], [7.229, 4.354, 23.825], [4.786, 4.359, 23.868], [4.374, 0.928, 18.496], [4.785, 7.853, 23.87], [4.464, 2.607, 22.054], [0.413, 7.906, 20.099], [8.316, 0.876, 20.194], [7.913, 6.663, 18.018], [3.042, 4.398, 20.279], [3.145, 9.734, 18.198], [5.934, 2.605, 23.448], [9.707, 9.604, 22.062], [4.291, 4.262, 18.647], [5.652, 2.703, 18.18], [6.974, 2.666, 19.776], [4.787, 0.857, 23.87], [7.18, 6.114, 21.87], [5.932, 9.604, 23.451], [4.907, 0.986, 16.43], [0.371, 9.243, 17.998], [9.554, 0.931, 18.414], [0.684, 6.105, 23.444], [1.625, 2.551, 19.756], [1.776, 9.558, 19.694], [0.297, 2.617, 18.157], [3.346, 7.855, 22.339], [5.928, 6.106, 23.451], [0.51, 4.328, 19.943], [4.099, 3.897, 16.545], [8.593, 7.857, 22.353], [3.22, 7.982, 14.139], [7.179, 9.606, 21.866], [6.803, 6.178, 19.714], [4.463, 6.107, 22.051], [10.041, 4.359, 23.872], [8.303, 4.52, 20.011], [1.982, 7.858, 23.817], [5.786, 0.931, 20.002], [9.709, 6.109, 22.058], [1.58, 6.057, 19.759], [6.929, 9.699, 19.748], [3.036, 0.762, 20.236], [3.349, 4.356, 22.336], [2.985, 7.727, 19.943], [7.503, 1.934, 15.914], [1.936, 2.608, 21.853], [8.31, 7.83, 20.236], [1.982, 4.352, 23.81], [4.395, 8.056, 18.165], [3.351, 0.855, 22.336], [8.597, 4.357, 22.351], [10.042, 0.857, 23.871], [9.712, 2.609, 22.058], [0.687, 9.603, 23.443], [2.561, 5.343, 18.081], [8.599, 0.856, 22.348], [1.982, 0.853, 23.807], [9.456, 4.772, 16.368], [6.676, 6.541, 16.17], [1.933, 6.112, 21.857], [10.04, 7.853, 23.875], [7.184, 2.611, 21.864], [5.685, 9.962, 16.368], [9.544, 7.891, 18.712], [9.899, 0.523, 16.406], [5.704, 9.828, 18.074], [1.436, 3.962, 15.682], [10.489, 6.244, 18.321], [8.867, 1.355, 14.814], [1.183, 6.421, 15.156], [0.361, 9.79, 16.467], [8.42, 9.557, 18.35], [8.337, 2.586, 18.298], [10.325, 4.745, 14.703], [6.578, 4.532, 16.102], [5.284, 6.064, 18.13], [7.63, 8.844, 14.081], [6.537, 9.932, 15.026], [3.086, 2.531, 18.437], [7.289, 8.657, 12.2], [3.812, 5.526, 14.64], [1.19, 9.133, 15.439], [0.977, 2.57, 11.482], [2.673, 5.2, 16.112], [5.718, 2.831, 15.977], [5.477, 8.121, 16.494], [5.59, 2.776, 14.131]]}, "structure_after_r2SCAN": {"cell_angstrom": [10.5, 10.5, 29.0], "elements": "O O O O Si O O Si Si Si O O Si O O O O Si Si O O O O O Si Si O Si O O O O O Si Si Si O Si Si Si Si O O O O O O Si O O O O O O O O O O Si Si Si O O Si O O Si O O O Si O O O O O Hf O O Hf O O O O Hf O O O O O O O Hf O Hf O Hf O O Hf O O Hf Hf Hf Hf O Hf Hf O O Hf O O Hf O O O O O O Hf Hf O Hf O O O O O Hf Hf Hf O O Hf O Hf O O Hf O O O Be Nb O O O O Nb O Be O O Nb O O Nb O O O O O O Nb Nb O O", "tags": "1011010000011000100100010110010101111111100011011001010111101110100100012111122221221221111122111222111211122112121221212111211212122222122112221111111111111111111111111", "positions_angstrom": [[2.973, 6.964, 9.802], [8.428, 9.501, 7.272], [1.527, 2.55, 9.133], [0.705, 4.678, 13.017], [6.46, 1.243, 5.795], [7.732, 6.356, 11.304], [7.334, 5.438, 5.512], [0.918, 10.482, 6.309], [5.293, 10.36, 8.04], [8.407, 6.592, 5.97], [3.147, 2.494, 5.878], [9.321, 4.232, 11.237], [7.022, 7.751, 10.871], [2.041, 4.934, 5.848], [6.105, 4.55, 7.762], [6.341, 0.931, 7.388], [5.091, 0.06, 9.627], [0.314, 2.493, 8.122], [7.405, 8.448, 7.967], [1.521, 0.085, 10.046], [0.814, 1.424, 7.032], [8.409, 8.034, 5.14], [5.873, 8.886, 7.578], [4.745, 5.1, 10.058], [0.693, 5.272, 6.716], [4.899, 1.482, 10.417], [5.546, 1.615, 11.876], [3.574, 0.929, 5.923], [9.287, 2.164, 8.515], [5.229, 2.672, 9.382], [3.861, 0.274, 7.399], [8.234, 7.625, 15.223], [2.281, 0.068, 5.411], [0.641, 9.523, 9.151], [4.325, 6.905, 13.759], [0.433, 4.19, 11.509], [8.6, 5.135, 13.609], [1.426, 6.575, 9.496], [8.702, 0.957, 9.409], [8.108, 4.96, 12.045], [2.086, 7.997, 15.252], [7.872, 6.982, 7.463], [10.147, 10.115, 5.361], [5.003, 0.852, 5.125], [8.676, 10.012, 14.105], [0.647, 8.011, 9.742], [0.218, 3.897, 7.381], [6.401, 2.627, 12.753], [3.339, 1.674, 10.849], [9.927, 5.966, 5.945], [1.153, 6.205, 7.944], [5.476, 7.566, 10.444], [7.592, 0.254, 5.135], [4.005, 6.455, 12.233], [3.555, 4.084, 7.889], [7.454, 1.083, 10.245], [5.934, 7.136, 14.034], [6.787, 4.014, 12.01], [1.816, 1.657, 10.446], [6.264, 4.364, 6.13], [4.272, 6.522, 10.649], [9.686, 10.216, 9.411], [1.049, 5.294, 10.447], [4.898, 4.13, 8.802], [2.854, 7.475, 16.644], [6.743, 2.852, 5.68], [3.355, 4.049, 6.263], [7.732, 1.912, 13.296], [0.94, 9.397, 7.513], [4.732, 4.597, 5.575], [8.635, 9.6, 5.662], [7.674, 8.424, 9.553], [4.266, 9.596, 22.039], [0.383, 0.73, 19.748], [9.854, 2.692, 14.588], [5.611, 4.296, 20.149], [9.443, 4.286, 18.333], [7.034, 0.849, 23.799], [1.736, 9.594, 21.833], [0.494, 2.596, 23.421], [7.034, 7.852, 23.81], [5.643, 8.039, 19.752], [7.034, 4.345, 23.805], [4.591, 4.35, 23.847], [4.167, 0.923, 18.492], [4.591, 7.844, 23.85], [4.27, 2.598, 22.034], [0.246, 7.925, 20.123], [8.152, 0.861, 20.16], [7.823, 6.542, 18.065], [2.83, 4.379, 20.259], [3.045, 9.716, 18.207], [5.739, 2.597, 23.428], [9.513, 9.595, 22.042], [4.126, 4.234, 18.681], [5.486, 2.692, 18.181], [6.808, 2.649, 19.748], [4.592, 0.848, 23.85], [6.985, 6.105, 21.85], [5.738, 9.596, 23.431], [4.597, 1.178, 16.369], [0.272, 9.22, 17.976], [9.401, 0.951, 18.392], [0.489, 6.097, 23.424], [1.435, 2.57, 19.725], [1.646, 9.546, 19.663], [0.125, 2.648, 18.124], [3.151, 7.846, 22.319], [5.734, 6.097, 23.431], [0.32, 4.352, 19.909], [3.981, 3.962, 16.537], [8.398, 7.848, 22.332], [3.299, 8.134, 14.149], [6.984, 9.598, 21.846], [6.591, 6.122, 19.751], [4.268, 6.098, 22.031], [9.846, 4.35, 23.852], [8.111, 4.506, 19.996], [1.788, 7.85, 23.797], [5.607, 0.873, 19.95], [9.514, 6.1, 22.038], [1.446, 6.068, 19.726], [6.776, 9.706, 19.68], [2.87, 0.772, 20.214], [3.154, 4.348, 22.316], [2.822, 7.726, 19.941], [7.188, 1.634, 15.95], [1.741, 2.599, 21.833], [8.152, 7.815, 20.216], [1.788, 4.343, 23.79], [4.352, 8.031, 18.067], [3.156, 0.847, 22.316], [8.402, 4.348, 22.33], [9.847, 0.848, 23.85], [9.517, 2.6, 22.038], [0.493, 9.594, 23.423], [2.422, 5.398, 18.042], [8.404, 0.848, 22.328], [1.787, 0.844, 23.787], [9.321, 4.856, 16.339], [6.993, 6.395, 16.165], [1.738, 6.103, 21.837], [9.845, 7.845, 23.854], [6.99, 2.602, 21.844], [5.598, 10.479, 16.302], [9.417, 7.89, 18.741], [9.778, 0.521, 16.404], [5.593, 9.891, 17.826], [1.375, 4.08, 15.627], [10.379, 6.279, 18.304], [8.608, 1.241, 14.858], [1.258, 6.562, 15.052], [0.278, 9.817, 16.46], [8.293, 9.531, 18.315], [8.182, 2.596, 18.269], [10.161, 4.508, 14.664], [6.593, 4.415, 16.267], [5.034, 5.999, 18.441], [7.216, 8.763, 14.05], [6.089, 9.845, 14.979], [2.888, 2.514, 18.398], [7.151, 8.764, 12.13], [3.86, 5.639, 14.69], [1.18, 9.28, 15.405], [0.915, 2.595, 11.463], [2.561, 5.381, 16.062], [5.483, 2.917, 15.957], [5.586, 7.595, 16.6], [5.495, 2.977, 14.09]]}, "run_times": ["melt and quench of 2 cells with the learned potential PET-MAD, 64 runs (169 atoms): 3,645 to 6,798 s each on 4 vCPUs (AMD EPYC).", "r²SCAN relaxation, 128 runs (169 atoms): 113 to 1,267 s each on 16 vCPUs (AMD EPYC, Intel Xeon).", "HSE06 single point, 4 runs (169 atoms): 490 to 841 s each on 16 vCPUs (AMD EPYC, Intel Xeon)."]}